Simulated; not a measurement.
{"formula": "Cs2VCl6", "space_group": "I4/mmm", "property": "refractive index and optical absorption", "method": {"name": "r²SCAN+U+rVV10 by independent particles, moved to HSE06's gap, without excitons, local fields, phonons or spin–orbit coupling", "program": "dft", "known_error": "We have no test on magnets, and in our tests on 54 other crystals with direct gaps over 1.2 eV, it missed the refractive index measured below the gap by 3% on average."}, "notes": ["HSE06 can hold up moments and open a false gap in a compound that is really a metal, as many with one d electron or a mixed valence are.", "The onsets share the error of HSE06's gap. In our tests on 44 magnetic insulators of 3d metals, HSE06 missed the measured gap, mostly an edge of absorption, by 0.7 eV on average, and was usually too wide.", "Coordinates of k are in the reciprocal axes of the conventional cell.", "The remaining notes are on the crystal's structure and ground state.", "In our tests on five chlorides and bromides, the gap in r²SCAN with a U was up to 1.5 eV too narrow.", "r²SCAN+U+rVV10 can choose the wrong magnetic order, or give one to a crystal that really has none.", "A U can give moments to a compound with one d electron that really has none, as it does the metal SrVO₃, and VO₂, whose ions really pair."], "caution": "Some of these results are doubtful; see the notes after them.", "structure": {"cell": {"a": 7.104, "c": 10.243}, "sites": [["Cs", "4d", 0, 0.5, 0.25], ["V", "2a", 0, 0, 0], ["Cl", "4e", 0, 0, 0.2285], ["Cl", "8h", 0.2304, 0.2304, 0]], "relaxed_in": "r²SCAN+U+rVV10 (U = 1 eV on V)", "starting_structure": "a calculated one from the Open Quantum Materials Database"}, "values": {"refractive_index_at_long_wavelengths": 1.87, "electronic_permittivity": 3.51, "refractive_index_at_589_nm": 1.96, "refractive_index_at_589_nm_by_polarisation": {"across c": 1.97, "along c": 1.93}, "birefringence_at_long_wavelengths": 0.038, "birefringence_at_589_nm": 0.051, "abbe_number": null, "onset_of_direct_absorption_at_1_per_μm_eV": 2.69, "onset_above_band_gap_eV": 0.29, "onset_of_direct_absorption_at_10_per_μm_eV": 3.28, "direct_absorption_at_589_nm_per_μm": 0, "efficiency_of_an_ideal_solar_cell_0.5_μm_thick_by_direct_absorption_percent": 5.8}, "ground_state": {"method": "r²SCAN+U+rVV10", "program": "dft", "energy_above_hull_meV_per_atom": 0, "magnetic_order": "ferromagnetic", "kind_of_order_is_decided_in_this_method": false}, "notes_on_the_results": {"notes": ["Every transition is moved up by 1.40 eV, which makes the least direct gap 2.41 eV, as in HSE06. That is also its band gap.", "The transition across r²SCAN+U+rVV10's least direct gap, at the zone-boundary point k = (0, 0, 1), is forbidden or nearly so: its Kane energy 2|p|²/m is under 0.01 eV. The first transition at that point whose mean Kane energy is 1 eV or more lies 2.98 eV higher.", "The polarisations' onsets lie close together: their spread, from where one reaches 1 per μm to where all do, is 0.06 eV.", "Up to 9 eV, the mean ε₂, smoothed by 0.1 eV, has 6 peaks, of which the lowest in energy and the most prominent are 0.31 at 2.8 eV, 2.3 at 4.1 eV, 3.0 at 5.9 eV and 2.9 at 7.5 eV.", "The mean index rises by 0.1032 from 656 to 486 nm, for an Abbe number of 9.3, which doesn't count, since the crystal absorbs at or near those wavelengths.", "Sunlight (AM1.5G) offers 7.4 mA/cm² above the band gap of 2.41 eV, of which a film 500 nm thick on a mirror, with no reflection at its front, absorbs 3.0. With only the radiative loss of a perfect absorber with that gap, a film's efficiency would be 5.8%. That is as uncertain as the absorption near the edge.", "The shift exceeds the gap that it corrects, so the strength of the absorption near the edge is uncertain. Where that absorption is strong, the index is uncertain too, even at long wavelengths. In a magnet one shift for all transitions is crude, and those within an ion's own shell, which colour many such crystals, are missing.", "The order of its spins splits polarisations that the given structure makes alike, so the spread of the onsets is unsure, and the birefringence may owe something to that order.", "The remaining notes are on the crystal's structure and ground state.", "The magnetic order is undecided, since the lowest states are too close to rank with confidence. The spins lie 7.1 Å or more apart and hardly couple, so they would be paramagnetic at all but the lowest temperatures.", "The gap depends on the order: in r²SCAN+U+rVV10 and on the same k-points, another state, with opposed spins and no net moment, has a gap that is 0.22 eV wider."]}, "run_times": {"this_property": ["HSE06 single point with band energies (9 atoms, 3×3×3 k-mesh, bands at 5 k-points, spin-polarised): 29 s on 16 vCPUs (Intel Xeon).", "r²SCAN+U+rVV10 single point with independent-particle optics (9 atoms, 144 k-points, 36-point k-mesh for the optics, 89 bands, k·p interpolation between the k-points, spin-polarised): 17 s on 16 vCPUs (Intel Xeon).", "r²SCAN+U+rVV10 single point with independent-particle optics (9 atoms, 144 k-points, 1 k-point for the optics, 20 empty bands, spin-polarised): 32 s on 16 vCPUs (Intel Xeon).", "Together these used 21 vCPU-minutes."]}}